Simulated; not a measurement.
{"formula": "YTiGa", "space_group": "P4/nmm", "property": "plasma frequency and Fermi velocity", "method": {"name": "r²SCAN", "program": "The DFT code and BoltzTraP2 26.3.1", "known_error": "In our tests on 28 metals, its plasma frequencies missed the measured ones by 13% in the median and were mostly too high, most of all in the magnets Fe and FeSn, at 1.7 and 2.6 times the measured."}, "notes": ["BoltzTraP2 interpolated the bands from 369 irreducible k-points. The sums over the Fermi surface are at 300 K, without spin–orbit coupling. The plasma frequency is Drude's, unscreened. All electrons are taken to have one mean free path λ, which isn't calculated. Correlations that make electrons heavier are left out.", "These are the figures of the magnetic order that is given, and can change much with that order.", "The remaining notes are on the crystal's structure and ground state.", "r²SCAN can give a metal moments that are too large, or that the real one lacks, and can choose the wrong order."], "caution": "The crystal's structure or ground state is in some doubt; see the notes after the results.", "values": {"plasma_frequency_eV": 2.85, "rms_fermi_velocity_1e5_m_per_s": 3.32, "resistivity_times_mean_free_path_1e-16_ohm_m2": 21.8, "lowest_plasma_frequency_eV": 1.89, "highest_plasma_frequency_eV": 3.23, "resistivity_times_mean_free_path_along_best_axis_1e-16_ohm_m2": 17.4, "resistivity_times_mean_free_path_along_worst_axis_1e-16_ohm_m2": 45.0, "spin_polarisation_of_current_percent": 57}, "structure": {"origin_choice": 2, "cell": {"a": 4.109, "c": 7.755}, "sites": [["Y", "2c", 0.25, 0.25, 0.3519], ["Ti", "2a", 0.75, 0.25, 0], ["Ga", "2c", 0.25, 0.25, 0.7616]], "relaxed_in": "r²SCAN", "starting_structure": "a calculated one from the Alexandria database"}, "ground_state": {"method": "r²SCAN", "program": "dft", "energy_above_hull_meV_per_atom": 17, "magnetic_order": "ferromagnetic", "kind_of_order_is_decided_in_this_method": false}, "notes_on_the_results": {"notes": ["The plasma frequency is 3.23 eV in the ab plane and 1.89 along c, with a root mean square of 2.85.", "The resistivity times λ is 17.4 × 10⁻¹⁶ Ω m² in the ab plane and 45.0 along c, with a harmonic mean of 21.8.", "The mean plasma frequency is 2.53 eV for the majority spin and 1.33 eV for the minority spin, which add in squares. In these sums the two spins have 0.48 and 0.14 states per eV and atom, with root-mean-square velocities of 3.33 and 3.29 × 10⁵ m/s. With one relaxation time, the current's spin polarisation is 57%, in favour of the majority spin.", "The remaining notes are on the crystal's structure and ground state.", "The magnetic order is undecided, since the lowest states are too close to rank with confidence."]}, "run_times": {"this_property": ["r²SCAN single point with band energies, 5 runs (6 atoms, 1,024 k-points, spin-polarised): from 21 s (bands at 160 k-points) to 31 s (bands at 320 k-points) on 16 vCPUs (AMD EPYC), summing to 2.1 min.", "BoltzTraP2, band interpolation and Boltzmann transport, 3 runs (6 atoms, 9 bands): from 5 s (65 irreducible k-points) to 6 s (369 irreducible k-points) on 4 vCPUs (AMD EPYC), summing to 16 s.", "Together these used 35 vCPU-minutes."]}}